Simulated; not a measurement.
{"formula": "InGaO3", "space_group": "P6_3/mmc", "property": "relaxed structure and ground state", "method": {"name": "optB86b-vdW", "program": "VASP 6.6.1", "in_general": "The crystal is relaxed with density functional theory in VASP, a plane-wave PAW code, using optB86b-vdW, a nonlocal van der Waals functional, with spin. DFT starts from a learned potential's guess (PET-MAD or PET-OMat) where that lies near the starting structure, and from the starting structure too where the guess goes far. A few collinear magnetic orders are tried wherever a moment survives, and the relaxation keeps the starting symmetry unless such an order lowers it. All this is at 0 K, for perfectly ordered crystals, without zero-point energy, spin–orbit coupling or a Hubbard U. VASP gives the energies, forces and stresses, and our own optimiser moves the atoms and the cell, with the stress corrected for the finite cutoff."}, "structure": {"cell": {"a": 3.343, "c": 12.136}, "sites": [["In", "2a", 0, 0, 0], ["Ga", "2c", "1/3", "2/3", 0.25], ["O", "2b", 0, 0, 0.25], ["O", "4f", "1/3", "2/3", 0.0872]], "relaxed_in": "optB86b-vdW", "starting_structure": "a measured one from the Crystallography Open Database", "before_relaxation": {"space_group": "P6_3/mmc", "cell": {"a": 3.31, "c": 12.039}, "sites": [["In", "2a", 0, 0, 0], ["Ga", "2c", "1/3", "2/3", 0.25], ["O", "2b", 0, 0, 0.25], ["O", "4f", "1/3", "2/3", 0.0861]]}}, "values": {"volume_Å3_per_atom": 11.75, "density_g_per_cm3": 6.57, "formation_energy_eV_per_atom": -1.859, "band_gap_eV": 1.47, "least_direct_gap_eV": 1.7, "magnetic_order": "none"}, "measured": ["Measured at an unlisted temperature: a = 3.310 Å and c = 12.039 Å (Shannon and Prewitt, Journal of Inorganic and Nuclear Chemistry 30, 1389, 1968; COD 4031807). The relaxed volume is 2.8% larger. In the measured cell, the relaxed fractional coordinates put every atom within 0.02 Å of its measured place."], "notes_on_the_results": {"notes": ["Relaxed InGaO₃: space group P6_3/mmc, 10 atoms in the primitive cell, 11.75 Å³ per atom, 6.57 g/cm³", "Neighbours: In has 6 O at 2.20 Å [InO₆ octahedron, angles 81 to 99°]. Ga has 5 O (3 at 1.93 and 2 at 1.98 Å) [GaO₅ trigonal bipyramid]. O1 has 3 Ga at 1.93 Å. O2 has 1 Ga at 1.98 Å and 3 In at 2.20 Å. The shortest In–In distance is 3.34 Å, Ga–Ga 3.34 Å and In–Ga 3.60 Å.", "Formation energy: −1.859 eV per atom, from tetragonal In (space group I4/mmm), α-Ga (space group Cmce) and O₂ molecules.", "Magnetism: no moments survive from a start with parallel spins.", "Band gap (optB86b-vdW): 1.47 eV, indirect, from a point near k = (0.25, 0, 0) to Γ. The least direct gap is 1.70 eV, at Γ. Here k is in the reciprocal axes of the conventional cell."]}, "run_times": {"this_calculation": ["VASP, optB86b-vdW single point, 2 runs (10 atoms): 50 s (243 k-points) and 89 s (72 k-points, spin-polarised, light settings) on 16 vCPUs.", "The learned potential PET-OMat, finite-difference Hessian to precondition DFT's relaxation (10 atoms): 7 s on 4 vCPUs (Intel Xeon).", "VASP, optB86b-vdW relaxation (10 atoms, 72 k-points, 3 steps): 2.2 min on 16 vCPUs (AMD EPYC).", "VASP, optB86b-vdW single point with band energies (10 atoms, 98 k-points, bands at 71 k-points): 70 s on 16 vCPUs (Intel Xeon).", "Together these used 91 vCPU-minutes."]}}